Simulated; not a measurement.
{"formula": "MgHf6Zr", "space_group": "Amm2", "property": "Bader charges", "method": {"name": "r²SCAN, with Bader's analysis of the density", "program": "our DFT code", "known_error": "In our tests on over 100 crystals, our DFT code's and VASP's mean charges of an element differed by 0.01 e in the median, and by about 0.3 e at most, in perchlorates, where our DFT code's match a calculation with all the electrons."}, "notes": ["Sites are numbered by element in the order of the structure's list, and are given only where an element's atoms differ by 0.05 e or more.", "A Bader charge is not an oxidation state: in a salt it's usually smaller, and in an alloy it also counts how the atoms share the space.", "Our own script averages the atoms' charges, and gives any maximum of the density on a bond between two like atoms of a non-metal or metalloid to those atoms.", "Electrons between the atoms, as in an electride, count as an atom's unless the density has a maximum there.", "The values leave out spin–orbit coupling."], "values": {"mean_charges_e": {"Mg": 1.46, "Hf": -0.29, "Zr": 0.31}, "charges_of_unlike_sites_e": {"Hf1": -0.23, "Hf2": -0.14, "Hf3": -0.38, "Hf4": -0.32}, "mean_basin_volumes_Å3": {"Mg": 6.5, "Hf": 25.1, "Zr": 21.6}}, "structure": {"cell": {"a": 5.053, "b": 6.386, "c": 11.068}, "sites": [["Mg", "2a", 0, 0, 0], ["Hf", "2a", 0, 0, 0.4968], ["Hf", "2b", 0.5, 0, 0.3325], ["Hf", "4d", 0, 0.2444, 0.2503], ["Hf", "4e", 0.5, 0.2506, 0.5827], ["Zr", "2b", 0.5, 0, 0.8327]], "relaxed_in": "r²SCAN", "starting_structure": "a calculated one from the Alexandria database"}, "ground_state": {"method": "r²SCAN", "program": "our DFT code", "energy_above_hull_meV_per_atom": 56, "magnetic_order": "none"}, "run_times": {"this_property": ["Our DFT code, r²SCAN single point with Bader charges (8 atoms, 504 k-points): 1.9 min on 4 vCPUs (Intel Xeon)."]}}